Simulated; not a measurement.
{"formula": "Rb4MgCd3Cl12", "space_group": "Im-3m", "property": "phonon-limited carrier mobility", "of": {"carriers": "electrons"}, "method": {"name": "An attempt at the iterated Boltzmann equation with all phonons and electron–phonon matrix elements in PBEsol at the structure given, dipoles and quadrupoles included, on bands that our own script fitted to HSE06's, without spin–orbit coupling", "program": "ABINIT 10.8.3, and our DFT code for HSE06's bands", "known_error": "In our tests it found imaginary phonons in several crystals that exist at 300 K, among them halides of silver and thallium, and cubic perovskites."}, "notes": ["The remaining notes are on the crystal's structure and ground state.", "The gap of a halide in r²SCAN+rVV10 is typically 25 to 35% too narrow, by our tests."], "structure": {"cell": {"a": 10.255}, "sites": [["Rb", "8c", 0.25, 0.25, 0.25], ["Mg", "2a", 0, 0, 0], ["Cd", "6b", 0, 0.5, 0.5], ["Cl", "12d", 0.25, 0, 0.5], ["Cl", "12e", 0.2435, 0, 0]], "relaxed_in": "r²SCAN+rVV10", "starting_structure": "a calculated one from the Alexandria database"}, "values": {"drift_mobility_300K_cm2_per_V_s": null}, "ground_state": {"method": "r²SCAN+rVV10", "program": "our DFT code", "energy_above_hull_meV_per_atom": 21, "magnetic_order": "none"}, "notes_on_the_results": {"notes": ["Mg and Cd are ordered here on sites with like surroundings, over which a real sample may mix them at random. The mobility is the ordered model's. Order can split the bands' edges, and scattering by disorder is left out, so the disordered alloy's may be several times lower.", "No value is given, since the crystal has imaginary phonons in PBEsol at this structure, which wasn't relaxed in PBEsol. The crystal may distort, or be held by its atoms' own motion, or PBEsol may be wrong at this structure.", "The run's numbers follow all the same, and may be far off. Its mobility at 300 K came out at 35 cm²/(V s). The imaginary phonons, which reach about 5.8i meV, are left out of the scattering. Real phonons near zero energy scatter too strongly, since nothing here stiffens them as the atoms' own motion would at 300 K.", "The electrons lie in one valley at Γ.", "Averaged over the electrons at 300 K, their conductivity mass is 0.31 mₑ and their density-of-states mass 0.30 mₑ. The mobility and that conductivity mass imply that they lose their momentum every 6.3 fs.", "With PBEsol's gap widened by 1.52 eV to HSE06's, the electronic permittivity is 2.9. The highest phonon has 39 meV.", "With a third as many wavevectors for the carriers, the mobility is 6% higher."]}, "run_times": {"this_property": ["ABINIT, PBEsol search for band valleys with its ground state (20 atoms): 35 min on 32 vCPUs (AMD EPYC).", "ABINIT, PBEsol DFPT electron–phonon coupling with its ground state and iterative Boltzmann mobilities, completed despite an imaginary phonon (20 atoms, 2×2×2 q-mesh, k-meshes up to 40×40×40 near the band edge): 2.9 h on 60 vCPUs (Intel Xeon)."]}}